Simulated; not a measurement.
{"property": "formation energy and charge levels of a defect in a 2D semiconductor or insulator", "host": "monolayer GaTe (GaSe type)", "formula": "GaTe", "defect": "C on a site of Ga", "symbol": "C_Ga", "series": ["Atoms on a site of Ga, in monolayer GaTe, with what is put in changing", "Monolayers with C on the site of a cation, with the host changing"], "method": "Plane-wave PAW DFT in our DFT code, on a free-standing monolayer that repeats only in its plane, with no symmetry and no vibrations. r²SCAN+rVV10 made 81 rough relaxations in a cell of 36 sites at one k-point, from different sites, remade bonds, random moves and net spins, and from the lowest neutral shapes among 120 relaxations in a learned potential. The search had no starts from the learned potential PET-MAD. In 3,051 other cases its starts gave a neutral form over 0.1 eV (4% of a typical gap) below the other first starts' in 1.0%, and such a form of another defect in 2.4%. That test covered only neutral states. r²SCAN+rVV10 relaxed the lowest few at each charge in the main cell of 144 sites at Γ, and HSE06, which has no dispersion here, relaxed the lowest few of those, and each charge's shape at the next. r²SCAN+rVV10 also tried HSE06's lowest. rev-vdW-DF2 relaxed only r²SCAN+rVV10's lowest, or failing that HSE06's. Each of these three functionals has its own lattice, which is held. Forces were brought under 0.025 eV/Å. The charges from −2 to +2 were tried. The screened hybrid is a single point on HSE06's structure. It is r²SCAN with a share of exact exchange that follows the sheet's calculated screening, from 11% at short range to 100% at long range. Spin–orbit coupling is only in the values that name it, which are single points with any moment along the normal. Each listed charge's lowest state in the main cell was tested by our DFT code's search for lower electronic states. A charged cell is corrected to a lone defect by our own form of the dielectric-slab correction (after Komsa and others, Phys. Rev. X 4, 031044), with r²SCAN+rVV10's static polarisabilities and the far atoms' potentials.", "lab_check_and_known_error": "This kind missed its lab check for levels, sites and ionisation energies, and passed it for the type of doping. The levels were measured by tunnelling in Mo and W dichalcogenides on substrates, while these sheets are free, and are themselves uncertain by 0.1 to 0.35 eV. With spin–orbit shifts added, HSE06's one-electron levels missed 21 measured depths by 0.30 eV on average (14% of the gap, against a mark of 10%), mostly by being shallower, and ordered 87% of clearly different pairs rightly. Its charge transition levels missed 12 by 0.29 eV (15%), the screened hybrid's by 0.27 (14%), and both ordered only 55% rightly. HSE06 had the measured type of doping in 24 of 26 cases, and the site, shape or spin in 10 of 14, some of them measured on thicker crystals, and two hosts' ionisation energies missed by 3% on average. Before doubtful measurements were set aside those were 25 of 29, 10 of 15 and, for three hosts, 6%. No formation energy was checked against a measurement. In r²SCAN+rVV10, and mostly in Mo and W dichalcogenides, a cell about twice as large moved formation energies and levels by 0.02 eV on average (under 1% of the mean energy or gap), though a shallow carrier's can move by 0.2. In that functional VASP repeated 49 formation energies to 0.02 eV on average (0.7% of their mean size), and 99 levels to under 0.01 eV (0.3% of the gap). In 59 cases from across this kind, a search with three times the starts found an HSE06 state that was over 0.1 eV lower (4% of a typical gap) at 10 of 195 charges, by up to 0.85 eV, though at none in a Mo or W dichalcogenide.", "definitions": "A defect counts as named while its guests stay near their sites and no other atom leaves its own by most of a bond. Other defects of the same atoms, such as swaps, weren't searched in full. Charge transition levels are thermodynamic, between the lowest shapes and spins found at each charge, and include the weakly screened energy of charging a sheet in vacuum. Of the band gaps, only the screened hybrid's and G₀W₀'s have that energy too, so a level just beyond another method's edge (a negative depth) can be inside a free sheet's gap. The screened hybrid's depths can be a few tenths of an eV too large, as its gap is mostly wider than G₀W₀'s and lacks spin–orbit coupling. A substrate or a dielectric would narrow the gap, and make donors and acceptors shallower. A carrier spreads over the cell if its mean weight on the outer half of the atoms is over 60% of that on all. A charge that is only such a carrier isn't counted, and a method that doesn't hold a charge has no value for its levels. A defect that is positive at mid-gap acts as a donor, and one that is negative as an acceptor, while a neutral one may still be a deep trap. There two charges are given where a level lies within 0.1 eV, and a neutral defect's spread carrier counts as given up. The screening length is 2π times the in-plane polarisability. One-electron levels are Kohn–Sham eigenvalues above that method's valence band, aligned by the far atoms with no charge correction. They're among the ten bands on either side of the last filled one, less those that spread over the cell. Without spin or spin–orbit coupling each holds two electrons. HSE06's solid reservoirs have r²SCAN+rVV10's cells, which are scaled to its own minimum unless they hold layers, chains or molecules. In a limit that is rich in one of the host's elements, the monolayer sets the other's, and no further compound is considered. A method in which the monolayer is unstable against its elements has no such limits. Heights count from the bent sheet, and nearest atoms are in Å from the defect's middle, with z along the normal. Moments are Hirshfeld's. A small v is a vacancy.", "notes": ["At the charge +2, r²SCAN+rVV10 didn't hold a further hole at the defect."], "host_values": {"lattice_constants_Å": {"HSE06": [4.091], "r²SCAN+rVV10": [4.064], "rev-vdW-DF2": [4.107]}, "bonds_in_HSE06_Å": {"Ga–Ga": [2.45], "Ga–Te": [2.67]}, "band_gap_eV": {"HSE06": 2.17, "screened hybrid": 2.83, "r²SCAN+rVV10": 1.85, "rev-vdW-DF2": 1.45, "r²SCAN+rVV10 with spin–orbit coupling": 1.71, "G₀W₀ from r²SCAN, on HSE06's structure": 2.87}, "valence_band_from_the_vacuum_eV": {"HSE06": -5.73, "screened hybrid": -6.09, "r²SCAN+rVV10": -5.54, "rev-vdW-DF2": -5.5, "r²SCAN+rVV10 with spin–orbit coupling": -5.41}, "static_screening_length_in_r²SCAN+rVV10_Å": 44.5, "carriers_trapped_by_the_perfect_sheet": {"about": "In the same cells and methods, the sheet with no defect was searched for a pair of holes or of electrons that traps itself, from joined atoms and broken bonds, and in HSE06 for a single carrier, from a few distortions. A positive depth means that they are lower trapped than in the band, and a negative one that the state is metastable. No barrier to trapping was calculated, and none of this was checked against a measurement.", "states": [{"carriers": "a hole", "structure_in_HSE06": "No bond is made or broken. The largest moment is 0.07 μB, on Te.", "transition": "(+1/0)", "above_the_valence_band_eV": {"HSE06": -0.29, "screened hybrid": 0.07}}]}, "formation_energy_eV_per_formula_unit": {"HSE06": -0.93, "r²SCAN+rVV10": -0.72, "rev-vdW-DF2": -0.58}}, "formation_energy_when_neutral_eV": {"from graphite and solid Ga (Cmce)": {"HSE06": 4.72, "r²SCAN+rVV10": 4.46, "rev-vdW-DF2": 4.34}, "on the two limits": "They are lower bounds, since a guest's own compounds with the host's elements may form first, which can raise them by several eV.", "Ga-rich, with C from graphite": {"HSE06": 4.72, "r²SCAN+rVV10": 4.46, "rev-vdW-DF2": 4.34}, "Te-rich, with C from graphite": {"HSE06": 3.79, "r²SCAN+rVV10": 3.74, "rev-vdW-DF2": 3.77}}, "charge_with_the_Fermi_level_at_mid_gap": {"HSE06": "+1 or 0", "screened hybrid": "0", "r²SCAN+rVV10": "0", "rev-vdW-DF2": "+1 or 0"}, "charges_stable_within_the_gap": {"HSE06": [1, 0, -1], "screened hybrid": [1, 0, -1]}, "charge_transition_levels": [{"transition": "(+1/0)", "from_the_vacuum_eV": {"HSE06": -4.74, "screened hybrid": -4.93, "r²SCAN+rVV10": -4.81, "rev-vdW-DF2": -4.73, "r²SCAN+rVV10 with spin–orbit coupling": -4.79}, "above_the_valence_band_eV": {"HSE06": 0.99, "screened hybrid": 1.16, "r²SCAN+rVV10": 0.73, "rev-vdW-DF2": 0.77, "r²SCAN+rVV10 with spin–orbit coupling": 0.62}, "below_the_conduction_band_eV": {"HSE06": 1.18, "screened hybrid": 1.68, "r²SCAN+rVV10": 1.12, "rev-vdW-DF2": 0.68, "r²SCAN+rVV10 with spin–orbit coupling": 1.09}}, {"transition": "(0/-1)", "from_the_vacuum_eV": {"HSE06": -4.36, "screened hybrid": -4.35, "r²SCAN+rVV10": -4.32, "rev-vdW-DF2": -4.5, "r²SCAN+rVV10 with spin–orbit coupling": -4.32}, "above_the_valence_band_eV": {"HSE06": 1.37, "screened hybrid": 1.74, "r²SCAN+rVV10": 1.22, "rev-vdW-DF2": 1.0, "r²SCAN+rVV10 with spin–orbit coupling": 1.09}, "below_the_conduction_band_eV": {"HSE06": 0.8, "screened hybrid": 1.09, "r²SCAN+rVV10": 0.63, "rev-vdW-DF2": 0.45, "r²SCAN+rVV10 with spin–orbit coupling": 0.63}}, {"transition": "(-1/-2)", "from_the_vacuum_eV": {"HSE06": -3.05, "screened hybrid": -3.19, "r²SCAN+rVV10": -3.1, "rev-vdW-DF2": -3.08, "r²SCAN+rVV10 with spin–orbit coupling": -3.1}, "above_the_valence_band_eV": {"HSE06": 2.68, "screened hybrid": 2.9, "r²SCAN+rVV10": 2.44, "rev-vdW-DF2": 2.42, "r²SCAN+rVV10 with spin–orbit coupling": 2.31}, "below_the_conduction_band_eV": {"HSE06": -0.51, "screened hybrid": -0.06, "r²SCAN+rVV10": -0.59, "rev-vdW-DF2": -0.96, "r²SCAN+rVV10 with spin–orbit coupling": -0.6}}], "agreement_of_the_methods": "HSE06, r²SCAN+rVV10 and rev-vdW-DF2 agree on the sign of the formation energy from the elements, and span 0.38 eV, or 8% of the largest. HSE06, screened hybrid, r²SCAN+rVV10 and rev-vdW-DF2 agree on its charge at mid-gap, though a level lies close to there. From the vacuum, the 4 functionals' (+1/0) levels span 0.20 eV, or 9% of HSE06's gap. From the vacuum, the 4 functionals' (0/-1) levels span 0.18 eV, or 8% of HSE06's gap. From the vacuum, the 4 functionals' (-1/-2) levels span 0.14 eV, or 6% of HSE06's gap.", "states": [{"charge": 1, "method": "HSE06", "net_spin_μB": 0, "structure": "One C lies 0.06 Å inwards from a site of Ga, with 1 Ga at 2.05 Å and 3 Te at 2.24 Å. Around a taken site of Ga, Te–Te has closed from 4.09 to 3.46 Å (×3) and Ga–Te has closed from 4.39 to 3.64 Å (×3).", "Bader_charges_e": ["C -1.07"], "one_electron_levels_in_the_gap_eV": {"HSE06": ["1.66: empty, 59% on Te, 26% on Ga, 15% on C"], "r²SCAN+rVV10 with spin–orbit coupling": ["1.08 (×2): empty"]}, "charge_correction_eV": 0.65, "nearest_atoms": ["C 0.00 0.00 1.11", "Ga 0.00 0.00 -0.94", "Te 0.00 2.00 2.11", "Te 1.73 -1.00 2.11", "Te -1.73 -1.00 2.11", "Ga 1.97 -3.58 1.12", "Ga -2.12 3.49 1.12", "Ga 4.09 0.09 1.12", "Ga 2.12 3.49 1.12", "Ga -4.09 0.09 1.12", "Ga -1.97 -3.58 1.12", "Te 0.00 2.27 -2.34", "Te 1.97 -1.14 -2.34", "Te -1.97 -1.13 -2.34"]}, {"charge": 0, "method": "HSE06", "net_spin_μB": 1, "structure": "One C lies 0.29 Å inwards and 0.66 Å sideways from a site of Ga, with 1 Ga at 1.97 Å and 2 Te at 2.13 Å. From it, that site's other neighbours are 1 Te at 3.42 Å. Around a taken site of Ga, Te–Te has closed from 4.09 to 3.43 Å and Ga–Te has closed from 4.39 to 3.66 Å (×2).", "largest_moments_μB": ["C 0.59", "Te 0.12"], "Bader_charges_e": ["C -1.02"], "one_electron_levels_in_the_gap_eV": {"HSE06": ["0.13: up, filled, 68% on Te, 22% on Ga, 10% on C", "0.10: down, filled, 74% on Te, 23% on Ga", "1.72: down, empty, 41% on C, 35% on Te, 24% on Ga"], "r²SCAN+rVV10 with spin–orbit coupling": ["0.08: filled", "0.15: filled", "1.30: empty"]}, "nearest_atoms": ["C 0.00 0.00 0.90", "Ga 0.43 -0.25 -1.01", "Te 0.46 1.71 2.09", "Te -1.25 -1.25 2.09", "Te 2.60 -1.50 2.54", "Ga -1.56 3.23 1.11", "Ga -3.58 -0.26 1.11", "Te 0.54 2.00 -2.44", "Te -1.47 -1.47 -2.44", "Ga 2.65 3.11 1.12", "Ga -1.37 -3.85 1.12", "Ga 2.67 -3.81 1.36", "Ga 4.64 -0.40 1.36", "Te 2.50 -1.45 -2.19"], "next_states_found": [{"higher_by_eV": {"HSE06": 0.18}, "net_spin_μB": 1, "structure": "One C lies on a site of Ga, with 1 Ga at 2.05 Å and 3 Te at 2.30 Å. Around a taken site of Ga, Te–Te has closed from 4.09 to 3.59 Å (×2), Ga–Te has closed from 4.39 to 3.69 Å (×2) and Ga–Te has closed from 4.39 to 3.70 Å."}, {"higher_by_eV": {"HSE06": 0.59}, "net_spin_μB": 1, "structure": "One Ga lies 0.42 Å inwards and 1.07 Å sideways from a site of Ga, with 1 C at 2.09 Å, 1 Ga at 2.43 Å and 2 Te at 2.62 and 3.00 Å. From it, that site's other neighbours are 1 Te at 3.54 Å. One C lies 0.38 Å inwards and 1.20 Å sideways from a site of Ga, with 2 Ga at 2.01 and 2.09 Å and 2 Te at 2.19 Å. From it, that site's other neighbours are 1 Te at 4.06 Å. Around a taken site of Ga, Te–Te has closed from 4.09 to 3.34 Å, Te–Te has closed from 4.09 to 3.41 Å, Ga–Te has closed from 4.39 to 3.60 Å and Ga–Te has closed from 4.39 to 3.62 Å. Those two sites are 4.09 Å apart, in one plane of atoms. The sheet bends by 0.2 Å across the cell."}]}, {"charge": -1, "method": "HSE06", "net_spin_μB": 0, "structure": "One Ga lies 0.37 Å inwards and 1.04 Å sideways from a site of Ga, with 1 C at 2.09 Å, 1 Ga at 2.42 Å and 2 Te at 2.65 Å. From it, that site's other neighbours are 1 Te at 3.65 Å. One C lies 0.39 Å inwards and 1.21 Å sideways from a site of Ga, with 2 Ga at 1.99 and 2.09 Å and 2 Te at 2.18 and 2.23 Å. From it, that site's other neighbours are 1 Te at 3.98 Å. Around a taken site of Ga, Te–Te has closed from 4.09 to 3.48 Å, Ga–Te has closed from 4.39 to 3.58 Å and Ga–Te has closed from 4.39 to 3.70 Å. Those two sites are 4.09 Å apart, in one plane of atoms.", "Bader_charges_e": ["Ga +0.68", "C -1.20"], "one_electron_levels_in_the_gap_eV": {"HSE06": ["0.06: filled, 63% on Te, 36% on Ga", "0.14: filled, 73% on Te, 25% on Ga", "0.29: filled, 78% on Te, 19% on Ga"], "r²SCAN+rVV10 with spin–orbit coupling": ["0.01 (×2): filled", "0.13 (×2): filled", "0.30 (×2): filled"]}, "charge_correction_eV": 0.65, "nearest_atoms": ["Ga 0.73 -1.61 0.79", "C -0.31 0.21 0.81", "Ga -0.36 1.12 -0.96", "Te -2.10 0.23 2.04", "Te 1.36 0.51 2.26", "Ga 1.60 -2.13 -1.40", "Te 3.55 -3.27 2.41", "Te -0.48 -3.30 2.41", "Te -0.44 3.77 2.59", "Ga -2.58 -2.25 1.15", "Te -2.41 0.18 -2.43", "Te 1.61 0.27 -2.58", "Ga -2.49 -2.23 -1.31", "Te -0.42 3.57 -2.10", "Ga 5.59 -2.18 1.26", "Ga -4.39 1.47 1.11", "Ga 3.68 -5.58 1.27", "Ga 3.59 1.49 1.13", "Te -0.46 -3.36 -2.65", "Ga -0.39 -5.65 1.14", "Ga 1.55 4.94 1.40", "Ga -2.38 4.96 1.39"], "next_states_found": [{"higher_by_eV": {"HSE06": 0.08}, "net_spin_μB": 0, "structure": "One C lies 0.46 Å inwards and 1.18 Å sideways from a site of Ga, with 1 Ga at 1.93 Å and 2 Te at 2.15 Å. From it, that site's other neighbours are 1 Te at 4.04 Å. Around a taken site of Ga, Te–Te has closed from 4.09 to 3.39 Å and Ga–Te has closed from 4.39 to 3.57 Å (×2)."}]}, {"charge": -2, "method": "HSE06", "net_spin_μB": 1, "structure": "One Ga lies 0.23 Å inwards and 1.31 Å sideways from a site of Ga, with 1 C at 2.03 Å, 1 Ga at 2.45 Å and 2 Te at 2.59 and 2.74 Å. From it, that site's other neighbours are 1 Te at 3.87 Å. One C lies 0.71 Å inwards and 1.27 Å sideways from a site of Ga, with 2 Ga at 1.95 and 2.03 Å and 1 Te at 2.10 Å. From it, that site's other neighbours are 2 Te at 3.55 and 4.05 Å. Around a taken site of Ga, Ga–Te has closed from 4.39 to 3.66 Å. Those two sites are 4.09 Å apart, in one plane of atoms. The sheet bends by 0.2 Å across the cell.", "largest_moments_μB": ["C 0.61", "Te 0.09", "Te 0.06", "Te 0.05"], "Bader_charges_e": ["Ga +0.79", "C -1.12"], "one_electron_levels_in_the_gap_eV": {"HSE06": ["0.08: up, filled, 62% on Te, 36% on Ga", "0.18: up, filled, 65% on Te, 26% on Ga, 9% on C", "0.23: up, filled, 62% on Te, 22% on Ga, 16% on C", "0.32: up, filled, 69% on Te, 29% on Ga", "0.68: up, filled, 84% on Te, 13% on Ga", "0.09: down, filled, 63% on Te, 37% on Ga", "0.21: down, filled, 73% on Te, 26% on Ga", "0.34: down, filled, 68% on Te, 29% on Ga", "0.67: down, filled, 85% on Te, 13% on Ga"], "r²SCAN+rVV10 with spin–orbit coupling": ["0.03 (×2): filled", "0.15: filled", "0.19: filled", "0.26: filled", "0.31 (×2): filled", "0.64: filled", "0.68: filled"]}, "charge_correction_eV": 2.64, "nearest_atoms": ["Ga 0.43 -0.74 1.04", "C -1.00 0.60 0.51", "Ga -0.83 1.57 -1.18", "Te -2.52 0.73 1.96", "Ga 1.28 -1.60 -1.10", "Te 1.56 0.58 2.96", "Te -0.77 4.10 2.54", "Te 3.29 -2.87 2.53", "Te -0.82 -2.76 2.40", "Ga -2.91 -1.78 1.12", "Ga -2.83 -1.74 -1.34", "Te -2.86 0.59 -2.67", "Ga 3.26 1.76 1.44", "Te 1.32 0.72 -2.53", "Ga -0.69 -5.13 1.19", "Ga 1.22 5.31 1.43", "Ga -4.76 1.89 1.00", "Ga 5.32 -1.74 1.39", "Ga -2.68 5.36 1.35", "Ga 3.41 -5.14 1.34", "Te -0.76 4.05 -2.19"], "next_states_found": [{"higher_by_eV": {"HSE06": 0.28}, "net_spin_μB": 1, "structure": "One C lies 0.38 Å inwards and 1.24 Å sideways from a site of Ga, with 2 Ga at 1.99 and 2.07 Å and 2 Te at 2.21 and 2.23 Å. From it, that site's other neighbours are 1 Te at 4.00 Å. Around a taken site of Ga, Te–Te has closed from 4.09 to 3.52 Å, Ga–Te has closed from 4.39 to 3.55 Å and Ga–Te has closed from 4.39 to 3.71 Å. Of the host's atoms, these have drawn apart: Ga–Te from 2.67 to 3.61 Å. The sheet bends by 0.2 Å across the cell."}]}], "lowest_neutral_shapes_of_the_search": [{"method": "r²SCAN+rVV10, roughly, in the small cell", "above_the_lowest_eV": 0.0, "net_spin_μB": 1, "structure": "One C lies 0.26 Å inwards and 0.57 Å sideways from a site of Ga, with 1 Ga at 1.97 Å and 2 Te at 2.15 Å. From it, that site's other neighbours are 1 Te at 3.32 Å. Around a taken site of Ga, Te–Te has closed from 4.06 to 3.45 Å, Ga–Te has closed from 4.37 to 3.66 Å and Ga–Te has closed from 4.37 to 3.69 Å."}, {"method": "r²SCAN+rVV10, roughly, in the small cell", "above_the_lowest_eV": 0.11, "net_spin_μB": 1, "structure": "One C lies 0.07 Å sideways from a site of Ga, with 1 Ga at 2.03 Å and 3 Te at 2.26, 2.32 and 2.41 Å. Around a taken site of Ga, Te–Te has closed from 4.06 to 3.51 Å, Te–Te has closed from 4.06 to 3.54 Å, Ga–Te has closed from 4.37 to 3.64 Å, Ga–Te has closed from 4.37 to 3.71 Å and Ga–Te has closed from 4.37 to 3.77 Å."}, {"method": "r²SCAN+rVV10, roughly, in the small cell", "above_the_lowest_eV": 0.82, "net_spin_μB": 1, "structure": "One C lies 0.35 Å inwards and 1.23 Å sideways from a site of Ga, with 2 Ga at 1.99 and 2.13 Å and 2 Te at 2.21 and 2.26 Å. From it, that site's other neighbours are 1 Te at 3.85 Å. Around a taken site of Ga, Te–Te has closed from 4.06 to 3.53 Å, Ga–Te has closed from 4.37 to 3.57 Å and Ga–Te has closed from 4.37 to 3.71 Å. Of the host's atoms, these have drawn apart: Ga–Te from 2.66 to 3.24 Å."}], "run_times": ["r²SCAN+rVV10 single point in our DFT code (36 atoms): 15 s on 4 vCPUs (AMD EPYC).", "r²SCAN+rVV10 rough relaxations of the search, up to eight in turn, in our DFT code, 17 runs (36 atoms): 81 to 1,873 s each on 4 vCPUs (AMD EPYC 9755).", "relaxations with a learned potential, and not DFT (36 atoms): 4 s on one shared H100.", "r²SCAN+rVV10 single point in our DFT code, 6 runs (144 atoms): 76 to 462 s each on 16 vCPUs (AMD EPYC, AMD EPYC 9755).", "r²SCAN+rVV10 relaxation in our DFT code, 7 runs (144 atoms): 223 to 774 s each on 16 vCPUs (AMD EPYC 9755).", "r²SCAN+rVV10 relaxation in our DFT code, in which at least one calculation stopped for want of memory (144 atoms): 695 s on 16 vCPUs (AMD EPYC 9755).", "r²SCAN+rVV10 relaxation in our DFT code (144 atoms): 18 s on one H100.", "HSE06 single point in our DFT code (144 atoms): 19 s on one H200.", "HSE06 relaxation in our DFT code, 14 runs (144 atoms): 15 to 36 s each on one H100.", "HSE06 search for a lower electronic state in our DFT code, 5 runs (144 atoms): 49 to 60 s each on one H100.", "r²SCAN+rVV10 search for a lower electronic state in our DFT code, in which at least one calculation stopped for want of memory, 3 runs (144 atoms): 405 to 483 s each on 16 vCPUs (AMD EPYC 9755).", "r²SCAN+rVV10 search for a lower electronic state in our DFT code, 3 runs (144 atoms): 17 to 18 s each on one H100.", "screened hybrid single point in our DFT code (144 atoms): 62 s on one H200.", "screened hybrid single point with a search for a lower electronic state in our DFT code, 4 runs (144 atoms): 79 to 213 s each on one H100.", "rev-vdW-DF2 single point in our DFT code (144 atoms): 58 s on 16 vCPUs (AMD EPYC).", "rev-vdW-DF2 relaxation with a search for a lower electronic state in our DFT code, 4 runs (144 atoms): 232 to 857 s each on 16 vCPUs (AMD EPYC 9755).", "r²SCAN+rVV10 spin–orbit single point in our DFT code (144 atoms): 23 s on one H200.", "r²SCAN+rVV10 spin–orbit single point with a search for a lower electronic state in our DFT code, 4 runs (144 atoms): 18 to 59 s each on one H100.", "r²SCAN+rVV10 search for a lower electronic state in our DFT code, 2 runs (144 atoms): 891 to 1,098 s each on 16 vCPUs (AMD EPYC 9755)."]}